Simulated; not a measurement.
{"series": "Exchange of hydroxide, oxide or water for CH₄N₂O, to give M(IV) with 1 × urea, at a net charge of 0", "what_changes": "the element M", "about": "These values are gathered from the members' own records, and the series may have further members that aren't given here. A pair of members is compared in the methods that have both. The methods disagree on it if two put it in opposite orders, each by more than any stated margin, and it's otherwise too close to tell if one is within that margin. Signs are counted likewise. A percentage is null where the mean size is within the margin. Agreement between methods doesn't show that they're right.", "quantities": [{"quantity": "log₁₀ K of exchange, with 12 outer waters", "methods_and_checks": ["Single points in def2-TZVPD and SMD water, with any CCSD(T) in a local approximation (DLPNO) and near its basis limit, on B3LYP-D4's structures and vibrations of the lowest forms that a learned potential proposed, at 25 °C. Any CCSD(T) has ωB97M-V's outer waters. All methods share their arrangements, which scatter by about 6 kJ/mol a solute, so small differences between members may be chance. We found too few measured constants of this sort to check it. As a rough guide, this is the check of our binding constants. Against 553 binding constants that were measured, or follow from measured constants, ωB97M-V's values with 12 outer waters were 2.5 powers of ten off on average (50% of their mean size), with a mean error of +1.8.", {"for": ["Ti"], "about": "The local approximation can err more for a metal's oxo ions than for other species. On seven such reactions it was within 0.04 eV of canonical CCSD(T) for four, and off by 1.0, 2.2 and 2.3 powers of ten for the rest, the last being for HMnO₄'s pKa with no outer waters, which it puts at −2.0 against the canonical −4.3 (about 50% off)."}], "members": [{"member": "Ti", "note": "[Ti(OH)₄(H₂O)₂] + CH₄N₂O ⇌ [TiO(CH₄N₂O)(OH)₂(H₂O)₂] + H₂O.", "ωB97M-V": 3.5, "PBE0-D3(BJ)": 3.0, "r²SCAN-D4": 2.3}, {"member": "Zr", "note": "[Zr(OH)₄(H₂O)₂] + CH₄N₂O ⇌ [Zr(CH₄N₂O)(OH)₄(H₂O)] + H₂O.", "ωB97M-V": 1.1, "PBE0-D3(BJ)": 1.0, "r²SCAN-D4": 0.4, "CCSD(T)": 0.9}, {"member": "Hf", "note": "[Hf(OH)₄(H₂O)₂] + CH₄N₂O ⇌ [Hf(CH₄N₂O)(OH)₄(H₂O)] + H₂O.", "ωB97M-V": 1.2, "PBE0-D3(BJ)": 0.9, "r²SCAN-D4": 0.6, "CCSD(T)": 0.8}]}, {"quantity": "log₁₀ K of exchange, with no outer waters", "methods_and_checks": ["Single points in def2-TZVPD and SMD water, with any CCSD(T) in a local approximation (DLPNO) and near its basis limit, on B3LYP-D4's structures and vibrations of the lowest forms that a learned potential proposed, at 25 °C. Each species' form was chosen by ωB97M-V, allowing for outer waters, and so needn't be its lowest without them, or in another method. We found too few measured constants of this sort to check it. As a rough guide, this is the check of our binding constants. Against 553 binding constants that were measured, or follow from measured constants, ωB97M-V's values with no outer waters were 9.3 powers of ten off on average (185% of their mean size), with a mean error of +9.3.", {"for": ["Ti"], "about": "The local approximation can err more for a metal's oxo ions than for other species. On seven such reactions it was within 0.04 eV of canonical CCSD(T) for four, and off by 1.0, 2.2 and 2.3 powers of ten for the rest, the last being for HMnO₄'s pKa with no outer waters, which it puts at −2.0 against the canonical −4.3 (about 50% off)."}], "members": [{"member": "Ti", "note": "[Ti(OH)₄(H₂O)₂] + CH₄N₂O ⇌ [TiO(CH₄N₂O)(OH)₂(H₂O)₂] + H₂O.", "ωB97M-V": 1.0, "PBE0-D3(BJ)": 0.7, "r²SCAN-D4": 0.2, "LC-ωPBE-D3(BJ)": 1.6}, {"member": "Zr", "note": "[Zr(OH)₄(H₂O)₂] + CH₄N₂O ⇌ [Zr(CH₄N₂O)(OH)₄(H₂O)] + H₂O.", "ωB97M-V": 1.2, "PBE0-D3(BJ)": 1.3, "r²SCAN-D4": 1.2, "LC-ωPBE-D3(BJ)": 1.2, "CCSD(T)": 1.0}, {"member": "Hf", "note": "[Hf(OH)₄(H₂O)₂] + CH₄N₂O ⇌ [Hf(CH₄N₂O)(OH)₄(H₂O)] + H₂O.", "ωB97M-V": 1.9, "PBE0-D3(BJ)": 1.8, "r²SCAN-D4": 1.7, "LC-ωPBE-D3(BJ)": 1.9, "CCSD(T)": 1.5}]}, {"quantity": "the product's shortest bond from the centre to that ligand, in Å", "methods_and_checks": ["B3LYP-D4 in C-PCM water, with no outer waters. Each species' form was chosen by ωB97M-V, allowing for outer waters, and so needn't be its lowest without them, or in another method."], "members": [{"member": "Ti", "note": "In [TiO(CH₄N₂O)(OH)₂(H₂O)₂].", "B3LYP-D4": 2.121}, {"member": "Zr", "note": "In [Zr(CH₄N₂O)(OH)₄(H₂O)].", "B3LYP-D4": 2.29}, {"member": "Hf", "note": "In [Hf(CH₄N₂O)(OH)₄(H₂O)].", "B3LYP-D4": 2.269}]}]}